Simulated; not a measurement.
{"formula": "Zn2SnSiAs4", "space_group": "I-42m", "property": "Seebeck coefficient against doping and temperature", "of": {"carriers": "holes"}, "method": {"name": "Boltzmann equation at a constant relaxation time, on r²SCAN's bands with spin–orbit coupling", "program": "The DFT code and BoltzTraP2 26.3.1", "known_error": "In our tests on 18 doped crystals with gaps under 1 eV in r²SCAN, it missed 76 measured coefficients by 24 μV/K in the median, and nine in ten by under 100."}, "notes": ["BoltzTraP2 interpolated the bands from 230 k-points that symmetry leaves distinct, and misses further points near the edges by about 1 meV.", "The undoped values hang on the gap, and the coefficient above all on the assumption that electrons and holes have the same relaxation time. At 300 K they hold only for a perfect crystal, since a real one's defects can outnumber so few carriers.", "Each mass is that of one parabolic band with as many holes and the same conductivity or Seebeck coefficient. Those are of the holes alone, and count the undoped crystal's own among them.", "The values without an axis are for grains of all orientations side by side.", "While one sign of carrier conducts, the coefficient depends on how the relaxation time changes with energy, and not on its length. The second set of values has scattering in proportion to the density of states, which in doped crystals missed measurements by more, nearly always falling short, and sometimes had the wrong sign.", "Doping only moves the Fermi level in the static crystal's bands, which is crude at 10²¹ per cm³. Phonon drag and polarons are left out, and whether the crystal can be so doped or so heated isn't calculated."], "caution": "Some of these results are doubtful; see the notes after them.", "structure": {"cell": {"a": 5.702, "c": 11.432}, "sites": [["Zn", "4d", 0, 0.5, 0.25], ["Sn", "2a", 0, 0, 0], ["Si", "2b", 0, 0, 0.5], ["As", "8i", 0.2297, 0.2297, 0.3697]], "relaxed_in": "r²SCAN", "starting_structure": "a calculated one from the Alexandria database"}, "values": {"net_doping_per_cm3": [1e+18, 1e+19, 1e+20, 1e+21], "seebeck_coefficient_microvolt_per_K": {"300 K": [391, 230, 107, 41], "600 K": [34, 336, 189, 82], "900 K": [-85, 138, 248, 118]}, "seebeck_coefficient_with_scattering_by_density_of_states_microvolt_per_K": {"300 K": [227, 84, 51, 15], "600 K": [-149, 172, 95, 28], "900 K": [-194, -98, 122, 45]}, "seebeck_coefficient_by_axis_microvolt_per_K": {"a": {"300 K": [381, 225, 106, 41], "600 K": [9, 331, 187, 84], "900 K": [-110, 113, 246, 121]}, "c": {"300 K": [420, 243, 107, 41], "600 K": [109, 349, 193, 79], "900 K": [-4, 207, 252, 112]}}, "conductivity_over_relaxation_time_1e18_per_ohm_m_s": {"300 K": [0.077, 0.69, 6.2, 53], "600 K": [0.19, 0.65, 6.0, 53], "900 K": [1.1, 1.1, 5.8, 52]}, "conductivity_over_relaxation_time_by_axis_1e18_per_ohm_m_s": {"a": {"300 K": [0.087, 0.75, 6.7, 55], "600 K": [0.22, 0.7, 6.4, 55], "900 K": [1.3, 1.2, 6.1, 54]}, "c": {"300 K": [0.058, 0.57, 5.4, 50], "600 K": [0.15, 0.56, 5.3, 49], "900 K": [0.78, 0.88, 5.2, 47]}}, "undoped_seebeck_coefficient_microvolt_per_K": {"300 K": -255, "600 K": -159, "900 K": -109}, "undoped_seebeck_coefficient_with_scattering_by_density_of_states_microvolt_per_K": {"300 K": -224, "600 K": -247, "900 K": -199}, "undoped_seebeck_coefficient_by_axis_microvolt_per_K": {"a": {"300 K": -266, "600 K": -179, "900 K": -133}, "c": {"300 K": -217, "600 K": -93, "900 K": -31}}, "undoped_conductivity_over_relaxation_time_1e18_per_ohm_m_s": {"300 K": 0.0033, "600 K": 0.21, "900 K": 1.1}, "undoped_conductivity_over_relaxation_time_by_axis_1e18_per_ohm_m_s": {"a": {"300 K": 0.0038, "600 K": 0.24, "900 K": 1.3}, "c": {"300 K": 0.0023, "600 K": 0.15, "900 K": 0.79}}, "undoped_carriers_of_each_sign_per_cm3": {"300 K": 1.3e+16, "600 K": 9.3e+17, "900 K": 5.6e+18}, "fermi_level_below_the_valence_band_top_eV": {"300 K": [-0.03, 0.03, 0.14, 0.39], "600 K": [-0.14, -0.04, 0.11, 0.38], "900 K": [-0.18, -0.12, 0.06, 0.35]}, "conductivity_mass_in_electron_masses": {"300 K": [0.37, 0.41, 0.45, 0.53], "600 K": [0.44, 0.45, 0.47, 0.53], "900 K": [0.48, 0.48, 0.49, 0.55]}, "seebeck_mass_in_electron_masses": {"300 K": [0.45, 0.58, 0.84, 1.4], "600 K": [0.78, 0.81, 0.94, 1.4], "900 K": [1.0, 1.0, 1.1, 1.5]}, "highest_power_factor_over_relaxation_time_1e10_W_per_m_K2_s": {"300 K": 9.2, "600 K": 36, "900 K": 72}, "doping_at_that_power_factor_per_cm3": {"300 K": 1e+21, "600 K": 1e+21, "900 K": 1e+21}, "seebeck_coefficient_at_that_power_factor_microvolt_per_K": {"300 K": 41, "600 K": 82, "900 K": 118}, "with_a_coefficient_of_at_least_100_microvolt_per_K": {"highest_power_factor_over_relaxation_time_1e10_W_per_m_K2_s": {"300 K": 7.2, "600 K": 32}, "doping_at_that_power_factor_per_cm3": {"300 K": 1e+20, "600 K": 6e+20}, "seebeck_coefficient_at_that_power_factor_microvolt_per_K": {"300 K": 101, "600 K": 101}}, "gap_of_these_bands_eV": 0.3}, "ground_state": {"method": "r²SCAN", "program": "dft", "energy_above_hull_meV_per_atom": 15, "magnetic_order": "none"}, "notes_on_the_results": {"notes": ["The undoped crystal's own electrons and holes change the coefficient by 10 μV/K or more up to 10¹⁹ per cm³ at 600 K and up to 10¹⁹ at 900 K, and the second set's often at heavier doping and lower temperature too. Those values, of which some even have their sign reversed, hang on the gap, and on giving electrons and holes the same relaxation time. r²SCAN usually makes a gap too narrow. HSE06 gives these bands a gap of 0.69 eV.", "The bands have a gap of 0.30 eV, against a gap of 0.38 eV without spin–orbit coupling.", "Within 0.3 eV of their top, the valence bands have maxima at Γ (one valley) and at Γ (one valley, 0.09 eV lower).", "The highest power factor is sought among the dopings of 10¹⁷ to 10²¹ per cm³ that give the coefficient the carriers' own sign, and leave the Fermi level within 0.5 eV of the gap. At 300, 600 and 900 K it is still rising at one of those limits. At 300 and 600 K its coefficient is under 100 μV/K in size, so the carriers' own conduction of heat would leave a poor thermoelectric.", "The remaining notes are on the crystal's structure and ground state.", "In r²SCAN, a gap as narrow as this crystal's is often half the real one, or less."]}, "run_times": {"this_property": ["r²SCAN+SOC single point with band energies, 4 runs (8 atoms, 5×5×5 k-mesh): from 12 s (bands at 27 k-points) to 33 s (bands at 99 k-points) on 16 vCPUs, summing to 92 s.", "BoltzTraP2, band interpolation and Boltzmann transport (8 atoms, 14 bands, 230 irreducible k-points): 9 s on 4 vCPUs (AMD EPYC).", "BoltzTraP2, band interpolation and search for valleys (8 atoms, 14 bands, 230 irreducible k-points): 8 s on 4 vCPUs (AMD EPYC).", "Together these used 26 vCPU-minutes."]}}